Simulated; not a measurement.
{"formula": "MgFe2Pt9", "space_group": "P4/mmm", "property": "relaxed structure and formation energy", "method": {"name": "r²SCAN", "program": "our DFT code", "known_error": "On magnetic metals in our tests, it missed measured formation enthalpies by 0.08 eV per atom and volumes by 2% on average. Its competing phases and elements may have used any of our builds. Put on one zero, their energies agreed within 0.13 meV per atom in nine of ten, but about one magnetic run in fifty ended in another state."}, "notes": ["A learned potential took the relaxation's first steps, and DFT finished it. No distortion of lower symmetry was looked for, except any that an order of spins or orbitals brings, so the crystal may be unstable against one.", "The values with spin–orbit coupling rest on a further run, with no atom moved and the spins started along c. All the others leave it out. In our tests on six compounds, our DFT code and VASP differed by 0.01 eV per atom on average in the coupling's effect on the formation energy.", "The hull is built from a list of measured and predicted phases of these elements, in the same method. Most of those were relaxed by a learned potential and then loosely by DFT, which in a few left the potential's cell as it was.", "In our tests the cohesive energies of 22 transition metals missed by 0.4 eV per atom on average, and a compound carries its elements' errors in proportion.", "The states at the Fermi level are averaged over about 0.1 eV.", "A label such as Pt1 counts that element's sites, in the structure's order.", "The formation energy is relative to hcp Mg, ferromagnetic bcc Fe and fcc Pt.", "Our list of phases has no other structure of this formula, so none was compared.", "r²SCAN puts the magnetic metals Cr, Fe and Co too low in energy beside many of their compounds, so one that has been made can seem unstable, most of all where that element is among its competing phases. In our tests, the formation energies of CoSb, Co₂P, Zr₂Co, HfCo₂, FeGe, FeSi and Cr₃Si lay about 0.1 to 0.2 eV per atom above measured ones, but those of Pt's alloys with Cr or Fe (CrPt₃, FePt, FePt₃ and Fe₃Pt) lay about as far below.", "r²SCAN can give a metal moments that are too large, or that the real one lacks, and can choose the wrong order."], "caution": "Some of these results are doubtful; see the notes after them.", "values": {"formation_energy_eV_per_atom": -0.413, "energy_above_hull_meV_per_atom": 0, "cohesive_energy_eV_per_atom": 5.59, "band_gap_eV": 0.0, "states_at_fermi_level_per_eV_per_atom": 0.71, "unenhanced_sommerfeld_coefficient_mJ_per_K2_per_mol_of_atoms": 1.68, "density_g_per_cm3": 17.67, "volume_Å3_per_atom": 14.82, "magnetic_order": "antiferromagnetic", "kind_of_order_is_decided_in_this_method": false, "net_moment_μB_per_formula_unit": 0.0, "formation_energy_with_spin_orbit_eV_per_atom": -0.39, "band_gap_with_spin_orbit_eV": 0.0, "states_at_fermi_level_with_spin_orbit_per_eV_per_atom": 0.77, "dimensions_of_bonding": 3, "is_polar": false, "nearest_neighbours_Å": {"Fe–Pt": 2.72, "Pt–Pt": 2.73, "Mg–Pt": 2.76}, "neighbours": {"Mg": "12 Pt (4 at 2.76 and 8 at 2.80 Å) [cuboctahedron]", "Fe": "12 Pt (4 at 2.72, 4 at 2.75 and 4 at 2.76 Å) [cuboctahedron]", "Pt1": "4 Mg at 2.76 Å and 8 Pt at 2.80 Å [cuboctahedron]", "Pt2": "8 Pt (4 at 2.74 and 4 at 2.76 Å) and 4 Fe at 2.75 Å [cuboctahedron]", "Pt3": "8 Pt (4 at 2.73 and 4 at 2.74 Å) and 4 Fe at 2.76 Å [cuboctahedron]", "Pt4": "2 Fe at 2.72 Å, 8 Pt (2 at 2.73, 4 at 2.76 and 2 at 2.80 Å) and 2 Mg at 2.80 Å [cuboctahedron]"}, "shortest_distances_of_other_pairs_Å": {"Fe–Fe": 3.86, "Mg–Fe": 3.9, "Mg–Mg": 3.91}, "lowest_mixture_of_other_formulas": [{"formula": "MgFePt6", "space_group": "P4/mmm", "share_of_atoms": 0.667, "formation_energy_eV_per_atom": -0.471, "structure_is_from": "OQMD"}, {"formula": "FePt3", "space_group": "Pm-3m", "share_of_atoms": 0.333, "formation_energy_eV_per_atom": -0.297, "structure_is_from": "the Materials Project"}], "energy_above_that_mixture_meV_per_atom": 0}, "structure": {"cell": {"a": 3.906, "c": 11.656}, "sites": [["Mg", "1a", 0, 0, 0], ["Fe", "2g", 0, 0, 0.3342], ["Pt", "1c", 0.5, 0.5, 0], ["Pt", "2e", 0, 0.5, 0.5], ["Pt", "2h", 0.5, 0.5, 0.3352], ["Pt", "4i", 0, 0.5, 0.1717]], "relaxed_in": "r²SCAN", "before_relaxation": {"source": "a calculated one from the Alexandria database", "space_group": "P4/mmm", "cell": {"a": 3.933, "c": 11.783}, "sites": [["Mg", "1a", 0, 0, 0], ["Fe", "2g", 0, 0, 0.3323], ["Pt", "1c", 0.5, 0.5, 0], ["Pt", "2e", 0, 0.5, 0.5], ["Pt", "2h", 0.5, 0.5, 0.3355], ["Pt", "4i", 0, 0.5, 0.1718]]}}, "notes_on_the_results": {"notes": ["The magnetic order is undecided, since the lowest states are too close to rank with confidence."]}, "run_times": {"relaxation_and_ground_state": ["The learned potential PET-OMat, first guess at the structure, which DFT may not use (12 atoms): 12 s on 4 vCPUs (AMD EPYC).", "Our DFT code, r²SCAN single point, 5 runs (12 atoms): from 12 s (50 k-points, spin-polarised) to 36 s (256 k-points, spin-polarised, light settings) on 4 vCPUs (AMD EPYC), summing to 2.0 min.", "Our DFT code, r²SCAN single point, 15 runs (spin-polarised): from 13 s (24 atoms, 128 k-points, light settings) to 87 s (48 atoms, 64 k-points, light settings) on 16 vCPUs (AMD EPYC), summing to 6.9 min.", "Our DFT code, r²SCAN relaxation, 3 runs (spin-polarised): from 16 s (12 atoms, 200 k-points, 4 steps) to 33 s (24 atoms, 100 k-points, 5 steps) on 16 vCPUs (AMD EPYC), summing to 75 s.", "Our DFT code, r²SCAN single point with band energies (24 atoms, 392 k-points, bands at 77 k-points, spin-polarised): 70 s on 16 vCPUs (AMD EPYC).", "Our DFT code, r²SCAN single point with density of states (24 atoms, 98 k-points, 784-point k-mesh for the density of states, spin-polarised): 49 s on 16 vCPUs (AMD EPYC).", "Our DFT code, r²SCAN+SOC single point with density of states (24 atoms, 98 k-points, 784-point k-mesh for the density of states): 2.8 min on 16 vCPUs (AMD EPYC).", "Together these used 3.6 vCPU-hours."]}}